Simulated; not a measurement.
{"formula": "Cs3AuSi4", "space_group": "Pmmn", "property": "spin–orbit splittings at the band edges", "method": {"name": "r²SCAN with spin–orbit coupling", "program": "dft", "known_error": "In our tests on 11 semiconductors with no atom heavier than tellurium, r²SCAN's split-off energies were typically 5% under the measured ones (in Carrier and Wei, arXiv:cond-mat/0403409), while its gaps are usually too narrow, and its spin splittings have had only one test against measurement (Sakano et al., arXiv:1205.3005)."}, "notes": ["The bands, and so the gap, were made self-consistent with spin–orbit coupling, with no atom moved.", "The crystal has an inversion, which with time reversal keeps every level twofold, so no band's spins are split.", "Coordinates of k are in the reciprocal axes of the conventional cell.", "The remaining notes are on the crystal's structure and ground state.", "In an intermetallic compound, boride, carbide or silicide of a transition metal, the gap in r²SCAN can be too wide as well as too narrow."], "values": {"r²SCAN_gap_without_the_coupling_eV": 1.02, "r²SCAN_gap_with_the_coupling_eV": 0.93, "valence_top_at": "near k = (0.23, 0.06, 0)", "conduction_bottom_at": "zone-boundary point k = (0.5, 0.5, 0)", "valence_spin_splitting_meV": 0, "valence_spin_splitting_coefficient_α_eV_Å": 0, "conduction_spin_splitting_meV": 0, "conduction_spin_splitting_coefficient_α_eV_Å": 0}, "structure": {"origin_choice": 2, "cell": {"a": 7.272, "b": 13.105, "c": 5.953}, "sites": [["Cs", "2a", 0.25, 0.25, 0.0661], ["Cs", "4e", 0.25, 0.0195, 0.6491], ["Au", "2b", 0.25, 0.75, 0.7984], ["Si", "4e", 0.25, 0.6525, 0.1642], ["Si", "4f", 0.5757, 0.25, 0.57]], "relaxed_in": "r²SCAN", "starting_structure": "a calculated one, made by putting other elements into a structure from the Materials Project or the Crystallography Open Database and relaxing it with the learned potential PET-OMat"}, "ground_state": {"method": "r²SCAN", "program": "dft", "energy_above_hull_meV_per_atom": 0, "magnetic_order": "none"}, "notes_on_the_results": {"notes": ["Without the coupling, neither edge is a threefold level that lies clear of the other bands, so no split-off energy is given."]}, "run_times": {"this_property": ["r²SCAN+SOC single point with band energies (16 atoms, 18 k-points, with a search for the band edges over many further k-points): 20 s on 16 vCPUs (Intel Xeon)."]}}